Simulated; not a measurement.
{"formula": "KCa(NH2)3", "space_group": "P2_1/c", "property": "phonon spectrum", "method": {"name": "harmonic phonons by finite displacements in r²SCAN", "program": "The DFT code for the forces and phonopy 4.13 for the interpolation, with our own scripts for the force constants and sums", "known_error": "In our tests of r²SCAN on insulators without moments, the highest optical frequency at Γ, without any longitudinal shift, was typically 1.3% from the measured one (91 crystals) and the entropy at 298 K 1.2% (62), with nine in ten within about 6 and 4%, but one soft polar mode was 30% too low."}, "notes": ["The force constants are from frozen waves at 8 distinct wavevectors, on a superlattice that is at least 13 Å across.", "The LO–TO splitting is from Born charges and ε∞ found by perturbation theory with r²SCAN.", "The sums over the modes are given whether or not the crystal survives to each temperature, and leave out anharmonicity and thermal expansion.", "An instability between the calculated wavevectors could be missed, as could a weak one to a uniform strain.", "The Debye temperature is that of a Debye spectrum with the same mean frequency, and can lie far from the usual one, which rests on the sound waves.", "The dispersion's lines are in the reciprocal axes of the conventional cell, and run from Γ up to the wave that doubles the primitive cell. A point with * is interpolated, which is least sure for the lowest branches, and can make a real mode imaginary. At ζ = 0 the longitudinal modes have their shift for that direction. Only the lowest and the highest modes are listed, and … stands for the rest.", "Wavevectors q are in the reciprocal axes of the conventional cell.", "The remaining notes are on the crystal's structure and ground state.", "The gap in r²SCAN is typically 20 to 30% too narrow, by our tests."], "caution": "Some of these results are doubtful; see the notes after them.", "values": {"has_imaginary_modes": null, "highest_frequency_cm-1": 3481, "optical_frequencies_at_gamma_cm-1": [37, 48, 50, 66, 67, 69, 70, 80, 84, 92, 99, 105, 108, 110, 117, 120, 131, 131, 141, 145, 150, 151, 151, 165, 168, 170, 179, 185, 191, 195, 206, 215, 216, 218, 219, 240, 244, 246, 246, 246, 254, 257, 258, 269, 273, 277, 280, 281, 290, 290, 296, 299, 299, 300, 302, 330, 335, 336, 344, 346, 346, 353, 357, 372, 372, 378, 385, 393, 406, 418, 442, 446, 464, 470, 477, 493, 503, 529, 532, 537, 543, 553, 553, 572, 579, 585, 587, 612, 621, 646, 651, 653, 674, 1525, 1528, 1532, 1533, 1537, 1542, 1547, 1551, 1565, 1567, 1572, 1576, 3391, 3391, 3392, 3392, 3394, 3394, 3394, 3395, 3398, 3398, 3398, 3399, 3469, 3469, 3470, 3470, 3474, 3474, 3475, 3476, 3481, 3481, 3481, 3481], "frequencies_at_zone_boundary_cm-1": {"q = (0, 1/2, 0)": [26, 26, 33, 33, 49, 49, 67, 67, 77, 77, 79, 79, 88, 88, 108, 108, 116, 116, 129, 129, 138, 138, 148, 148, 155, 155, 165, 165, 177, 177, 187, 187, 201, 201, 214, 214, 221, 221, 241, 241, 246, 246, 249, 249, 258, 258, 272, 272, 279, 279, 282, 282, 295, 295, 299, 299, 306, 306, 336, 336, 340, 340, 346, 346, 355, 355, 380, 380, 387, 387, 410, 410, 437, 437, 452, 452, 473, 473, 500, 500, 534, 534, 538, 538, 553, 553, 576, 576, 586, 586, 618, 618, 643, 643, 668, 668, 1529, 1529, 1532, 1532, 1538, 1538, 1550, 1550, 1567, 1567, 1573, 1573, 3391, 3391, 3392, 3392, 3394, 3394, 3395, 3395, 3398, 3398, 3399, 3399, 3469, 3469, 3470, 3470, 3474, 3474, 3475, 3475, 3481, 3481, 3481, 3481], "q = (1/2, 0, 0)": [31, 42, 43, 46, 47, 58, 68, 70, 78, 83, 93, 93, 97, 99, 105, 110, 111, 114, 116, 124, 135, 139, 144, 146, 153, 161, 170, 175, 176, 181, 193, 195, 204, 205, 212, 216, 216, 222, 234, 239, 243, 244, 245, 247, 252, 255, 263, 267, 267, 275, 279, 280, 285, 287, 294, 300, 302, 312, 324, 326, 333, 343, 346, 353, 358, 366, 371, 377, 383, 388, 414, 416, 418, 452, 470, 474, 492, 494, 510, 510, 521, 525, 528, 530, 555, 556, 569, 574, 585, 591, 612, 621, 634, 660, 663, 667, 1527, 1527, 1532, 1533, 1543, 1543, 1544, 1546, 1566, 1568, 1570, 1578, 3391, 3391, 3392, 3392, 3394, 3394, 3394, 3395, 3399, 3399, 3399, 3399, 3469, 3469, 3470, 3470, 3474, 3474, 3475, 3475, 3481, 3481, 3481, 3481], "q = (1/2, 1/2, 0)": [33, 33, 51, 51, 56, 56, 69, 69, 76, 76, 90, 90, 99, 99, 101, 101, 115, 115, 124, 124, 140, 140, 148, 148, 152, 152, 172, 172, 180, 180, 194, 194, 205, 205, 213, 213, 219, 219, 237, 237, 244, 244, 247, 247, 253, 253, 264, 264, 273, 273, 282, 282, 285, 285, 298, 298, 306, 306, 322, 322, 338, 338, 345, 345, 367, 367, 382, 382, 385, 385, 396, 396, 445, 445, 472, 472, 493, 493, 508, 508, 526, 526, 528, 528, 556, 556, 571, 571, 588, 588, 615, 615, 644, 644, 668, 668, 1526, 1526, 1535, 1535, 1540, 1540, 1547, 1547, 1567, 1567, 1574, 1574, 3391, 3391, 3392, 3392, 3394, 3394, 3395, 3395, 3399, 3399, 3399, 3399, 3469, 3469, 3470, 3470, 3474, 3474, 3475, 3475, 3481, 3481, 3481, 3481], "q = (0, 0, 1/2)": [45, 45, 55, 55, 61, 61, 68, 68, 80, 80, 87, 87, 100, 100, 105, 105, 114, 114, 123, 123, 130, 130, 137, 137, 162, 162, 170, 170, 176, 176, 180, 180, 200, 200, 207, 207, 234, 234, 234, 234, 241, 241, 245, 245, 275, 275, 280, 280, 291, 291, 293, 293, 303, 303, 308, 308, 320, 320, 324, 324, 334, 334, 351, 351, 356, 356, 369, 369, 382, 382, 399, 399, 415, 415, 477, 477, 489, 489, 494, 494, 536, 536, 538, 538, 563, 563, 585, 585, 606, 606, 624, 624, 649, 649, 656, 656, 1526, 1526, 1533, 1533, 1539, 1539, 1550, 1550, 1564, 1564, 1576, 1576, 3391, 3391, 3392, 3392, 3394, 3394, 3395, 3395, 3398, 3398, 3398, 3398, 3469, 3469, 3470, 3470, 3474, 3474, 3475, 3475, 3481, 3481, 3481, 3481], "q = (1/2, 1/2, 1/2)": [46, 46, 51, 51, 67, 67, 70, 70, 79, 79, 84, 84, 103, 103, 108, 108, 117, 117, 122, 122, 138, 138, 144, 144, 172, 172, 176, 176, 178, 178, 182, 182, 199, 199, 205, 205, 231, 231, 234, 234, 237, 237, 243, 243, 267, 267, 273, 273, 284, 284, 288, 288, 298, 298, 301, 301, 317, 317, 324, 324, 334, 334, 336, 336, 355, 355, 375, 375, 390, 390, 390, 390, 433, 433, 481, 481, 499, 499, 508, 508, 528, 528, 544, 544, 554, 554, 573, 573, 600, 600, 617, 617, 654, 654, 657, 657, 1527, 1527, 1531, 1531, 1544, 1544, 1546, 1546, 1566, 1566, 1572, 1572, 3391, 3391, 3392, 3392, 3394, 3394, 3395, 3395, 3399, 3399, 3399, 3399, 3469, 3469, 3470, 3470, 3474, 3474, 3475, 3475, 3481, 3481, 3481, 3481], "q = (1/2, 0, 1/2)": [46, 46, 57, 57, 62, 62, 74, 74, 76, 76, 91, 91, 94, 94, 108, 108, 120, 120, 124, 124, 133, 133, 145, 145, 171, 171, 176, 176, 180, 180, 182, 182, 202, 202, 204, 204, 231, 231, 234, 234, 236, 236, 244, 244, 265, 265, 271, 271, 287, 287, 289, 289, 295, 295, 308, 308, 312, 312, 325, 325, 330, 330, 338, 338, 354, 354, 375, 375, 387, 387, 404, 404, 424, 424, 481, 481, 499, 499, 510, 510, 527, 527, 541, 541, 557, 557, 572, 572, 602, 602, 621, 621, 651, 651, 657, 657, 1525, 1525, 1535, 1535, 1539, 1539, 1548, 1548, 1567, 1567, 1572, 1572, 3391, 3391, 3392, 3392, 3394, 3394, 3395, 3395, 3398, 3398, 3399, 3399, 3469, 3469, 3470, 3470, 3474, 3474, 3475, 3475, 3481, 3481, 3481, 3481], "q = (0, 1/2, 1/2)": [48, 48, 52, 52, 61, 61, 63, 63, 82, 82, 89, 89, 105, 105, 107, 107, 118, 118, 118, 118, 125, 125, 136, 136, 166, 166, 166, 166, 176, 176, 180, 180, 204, 204, 204, 204, 232, 232, 236, 236, 242, 242, 244, 244, 273, 273, 283, 283, 292, 292, 296, 296, 299, 299, 304, 304, 317, 317, 332, 332, 340, 340, 344, 344, 360, 360, 364, 364, 380, 380, 401, 401, 415, 415, 476, 476, 491, 491, 493, 493, 536, 536, 538, 538, 564, 564, 586, 586, 606, 606, 618, 618, 650, 650, 658, 658, 1530, 1530, 1530, 1530, 1540, 1540, 1548, 1548, 1568, 1568, 1573, 1573, 3391, 3391, 3392, 3392, 3394, 3394, 3394, 3394, 3398, 3398, 3398, 3398, 3469, 3469, 3470, 3470, 3474, 3474, 3475, 3475, 3481, 3481, 3481, 3481]}, "dispersion_cm-1": {"(ζ, 0, 0)": {"ζ = 0": [0, 0, 0, 37, 48, 50, 66, 67, 69, 70, 80, 91, 92, 103, 105, 108, 110, "…", 3474, 3475, 3476, 3481, 3481, 3481, 3481], "ζ = 1/4*": [25, 28, 37, 47, 47, 52, 59, 69, 71, 79, 85, 93, 96, 99, 104, "…", 3475, 3475, 3481, 3481, 3481, 3481], "ζ = 1/2": [31, 42, 43, 46, 47, 58, 68, 70, 78, 83, 93, 93, 97, 99, 105, 110, "…", 3474, 3475, 3475, 3481, 3481, 3481, 3481]}, "(0, ζ, 0)": {"ζ = 0": [0, 0, 0, 37, 48, 50, 67, 67, 70, 80, 84, 84, 92, 99, 105, 108, 117, "…", 3475, 3476, 3481, 3481, 3481, 3481], "ζ = 1/4*": [14, 18, 27, 35, 45, 51, 66, 67, 73, 79, 81, 85, 91, 92, 104, "…", 3475, 3481, 3481, 3481, 3481], "ζ = 1/2": [26, 26, 33, 33, 49, 49, 67, 67, 77, 77, 79, 79, 88, 88, 108, 108, 116, 116, 129, 129, 138, 138, 148, 148, 155, 155, 165, 165, 177, 177, "…", 3470, 3470, 3474, 3474, 3475, 3475, 3481, 3481, 3481, 3481]}, "(0, 0, ζ)": {"ζ = 0": [0, 0, 0, 37, 48, 50, 66, 67, 69, 70, 80, 87, 92, 99, 105, 108, 110, "…", 3474, 3475, 3476, 3481, 3481, 3481, 3481], "ζ = 1/4*": [30, 32, 45, 50, 57, 64, 68, 72, 74, 78, 83, 90, 91, 95, 102, "…", 3474, 3475, 3475, 3481, 3481, 3481, 3481], "ζ = 1/2": [45, 45, 55, 55, 61, 61, 68, 68, 80, 80, 87, 87, 100, 100, 105, 105, 114, 114, 123, 123, 130, 130, 137, 137, 162, 162, 170, 170, 176, 176, "…", 3470, 3470, 3474, 3474, 3475, 3475, 3481, 3481, 3481, 3481]}}, "density_of_states": {"bin_width_cm-1": 200, "percent_of_modes": [25, 29, 14, 5, 0, 0, 0, 9, 0, 0, 0, 0, 0, 0, 0, 0, 9, 9]}, "mean_frequency_cm-1": 982, "mean_frequency_by_element_cm-1": {"K": 101, "Ca": 206, "N": 406, "H": 1547}, "debye_temperature_of_the_mean_frequency_K": 1884, "widest_gap_cm-1": 1813, "branch_groups": [{"branches": 80, "range_cm-1": [0, 515], "kinetic_energy_percent": {"N": 41, "H": 29, "K": 15, "Ca": 15}}, {"branches": 16, "range_cm-1": [521, 674], "kinetic_energy_percent": {"H": 94}}, {"branches": 8, "range_cm-1": [1525, 1552], "kinetic_energy_percent": {"H": 92}}, {"branches": 4, "range_cm-1": [1563, 1578], "kinetic_energy_percent": {"H": 92}}, {"branches": 12, "range_cm-1": [3391, 3399], "kinetic_energy_percent": {"H": 95}}, {"branches": 12, "range_cm-1": [3469, 3481], "kinetic_energy_percent": {"H": 92}}], "zero_point_energy_meV_per_atom": 182.7, "vibrational_free_energy_meV_per_atom": {"50 K": 182, "100 K": 181, "200 K": 172, "298 K": 157, "600 K": 82, "1000 K": -59}, "vibrational_entropy_J_per_K_mol_atoms": {"50 K": 1.8, "100 K": 5.2, "200 K": 11.9, "298 K": 17.4, "600 K": 29.0, "1000 K": 38.7}, "isochoric_heat_capacity_J_per_K_mol_atoms": {"50 K": 3.1, "100 K": 7.1, "200 K": 12.4, "298 K": 14.9, "600 K": 18.1, "1000 K": 20.1}, "isochoric_specific_heat_at_298_K_J_per_g_K": 1.29, "mean_on_site_force_constant_N_per_m": {"K": 33, "Ca": 130, "N": 507, "H": 248}, "rms_displacement_along_one_axis_at_298_K_Å": null, "rms_displacement_along_one_axis_at_0_K_Å": null, "rms_displacement_by_axis_at_298_K_Å": null}, "structure": {"cell": {"a": 6.638, "b": 11.503, "c": 6.643, "beta": 107.51}, "sites": [["K", "4e", 0.2485, 0.088, 0.1132], ["Ca", "4e", 0.3389, 0.7382, 0.5857], ["N", "4e", 0.0917, 0.6644, 0.7643], ["N", "4e", 0.303, 0.5895, 0.3132], ["N", "4e", 0.4011, 0.1711, 0.567], ["H", "4e", 0.0557, 0.5921, 0.8355], ["H", "4e", 0.0462, 0.2106, 0.7732], ["H", "4e", 0.1453, 0.5902, 0.2318], ["H", "4e", 0.2477, 0.1626, 0.5658], ["H", "4e", 0.3457, 0.5088, 0.2773], ["H", "4e", 0.4468, 0.0863, 0.5638]], "relaxed_in": "r²SCAN", "starting_structure": "a calculated one from the Materials Project"}, "ground_state": {"method": "r²SCAN", "program": "dft", "energy_above_hull_meV_per_atom": 0, "magnetic_order": "none"}, "notes_on_the_results": {"notes": ["The optical frequencies at Γ are without the shift of the longitudinal modes, which takes none above the highest.", "The zone's boundary is listed only where a wave doubles the cell. The softest mode there has 34% of its kinetic energy on N, 33% on Ca and 28% on K. H moves furthest.", "A mode at Γ or on the zone's boundary is too soft, beside the calculation's noise, to be sure of its frequency or that it's real, so the displacements are unsettled and may be far off, and the sums at 50 to 200 K are less sure than the rest."]}, "run_times": {"this_property": ["r²SCAN single point, 300 runs: from 9 s (44 atoms, 32 k-points) to 27 s (88 atoms, 16 k-points) on 16 vCPUs, summing to 89 min.", "r²SCAN DFPT permittivity and Born charges with their ground state (44 atoms, 32 k-points, further k-points of its own for the field's response): 42 s on 16 vCPUs (AMD EPYC).", "phonopy, phonon spectrum and thermal properties from given force constants (44 atoms): 14 s on 4 vCPUs (AMD EPYC).", "phonopy, phonon density of states from given force constants (44 atoms): 5 s on 4 vCPUs (AMD EPYC).", "phonopy, phonon dispersion from given force constants (44 atoms): 2 s on 4 vCPUs (AMD EPYC).", "Together these used 24 vCPU-hours."]}}